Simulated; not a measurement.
{"formula": "RbAc2CuS4", "space_group": "Cmcm", "property": "Bader charges", "method": {"name": "r²SCAN+rVV10, with Bader's analysis of the density", "program": "our DFT code", "known_error": "In our tests on over 100 crystals, our DFT code's and VASP's mean charges of an element differed by 0.01 e in the median, and by about 0.3 e at most, in perchlorates, where our DFT code's match a calculation with all the electrons."}, "notes": ["Sites are numbered by element in the order of the structure's list, and are given only where an element's atoms differ by 0.05 e or more.", "A Bader charge is not an oxidation state: in a salt it's usually smaller, and in an alloy it also counts how the atoms share the space.", "Our own script averages the atoms' charges, and gives any maximum of the density on a bond between two like atoms of a non-metal or metalloid to those atoms.", "The values leave out spin–orbit coupling.", "The remaining notes are on the crystal's structure and ground state.", "r²SCAN+rVV10 puts Cu's and Ag's filled d levels too high, so such a compound's gap is typically 0.6 to 1.1 eV too narrow, and can close."], "values": {"mean_charges_e": {"Rb": 0.83, "Cu": 0.43, "Ac": 2.03, "S": -1.33}, "charges_of_unlike_sites_e": {"S1": -1.43, "S2": -1.25, "S3": -1.33}, "mean_basin_volumes_Å3": {"Rb": 28.5, "Cu": 15.1, "Ac": 24.6, "S": 33.2}}, "structure": {"cell": {"a": 4.263, "b": 14.64, "c": 14.466}, "sites": [["Rb", "4c", 0, 0.1035, 0.25], ["Cu", "4c", 0, 0.8321, 0.25], ["Ac", "8f", 0, 0.3653, 0.0603], ["S", "4a", 0, 0, 0], ["S", "4c", 0, 0.422, 0.25], ["S", "8f", 0, 0.2614, 0.6186]], "relaxed_in": "r²SCAN+rVV10", "starting_structure": "a calculated one from the Alexandria database"}, "ground_state": {"method": "r²SCAN+rVV10", "program": "our DFT code", "energy_above_hull_meV_per_atom": 27, "magnetic_order": "none"}, "run_times": {"this_property": ["Our DFT code, r²SCAN+rVV10 single point with Bader charges (16 atoms, 96 k-points): 46 s on 16 vCPUs (Intel Xeon)."]}}